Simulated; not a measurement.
{"formula": "V8Ru", "space_group": "I4/mmm", "property": "surface energy and work function", "of": {"face": "(3 1 0)", "termination": "3 V, with V2Ru at 0.94 Å beneath it as cut"}, "method": {"name": "r²SCAN on a slab", "program": "dft", "known_error": "In our r²SCAN tests, work functions were 0.2 eV too low on average and up to 0.7 (37 faces of 16 crystals), and five elements' mean surface energies within 21% of measurement; compounds' are untested."}, "notes": ["The surface stress is rough: in our test on one face of a metal, it went from 0.8 to 1.9 N/m with the mesh and the thickness.", "The cut breaks 57.3 V–V (2.56 to 2.99 Å) and 14.3 V–Ru (2.58 to 3.00 Å) bonds per nm², for the two new faces together.", "The slab is bare and stoichiometric. A learned potential (PET-OMat) chose its cut and starting positions, from which r²SCAN relaxed it. A reconstruction may have been missed, and no other thickness was tried."], "values": {"surface_energy_J_per_m2": 2.97, "work_function_eV": 3.84, "tensile_surface_stress_averaged_over_directions_N_per_m": 2.3, "outer_atoms_move_out_from_slab_middle_A": {"V": -0.21}}, "structure": {"cell": {"a": 8.951, "c": 2.962}, "sites": [["V", "8h", 0.3329, 0.3329, 0], ["V", "8i", 0.3349, 0, 0], ["Ru", "2a", 0, 0, 0]], "relaxed_in": "r²SCAN", "starting_structure": "a calculated one from the Open Quantum Materials Database", "slab": {"atoms": 36, "thickness_A": 11.3, "surface_cell": {"a": 2.96, "b": 14.23, "gamma": 84.0}}}, "ground_state": {"method": "r²SCAN", "program": "dft", "energy_above_hull_meV_per_atom": 3, "magnetic_order": "none"}, "run_times": {"this_property": ["The learned potential PET-OMat, first guess at the structure, which DFT may not use (9 atoms): 17 s on 4 vCPUs (Intel Xeon).", "The learned potential PET-OMat, screening and relaxations of candidate slabs, 3 runs (at most 96 atoms): from 50 s (1 face) to 2.1 min (11 faces) on 16 vCPUs (AMD EPYC), summing to 3.9 min.", "r²SCAN relaxation in a fixed cell, 3 runs (cell with vacuum): from 28 s (27 atoms, 65 k-points, 6 steps) to 62 s (36 atoms, 39 k-points, 7 steps) on 16 vCPUs (AMD EPYC), summing to 2.0 min.", "r²SCAN single point, 4 runs: from 26 s (27 atoms, 133 k-points, cell with vacuum) to 58 s (36 atoms, 76 k-points, cell with vacuum) on 16 vCPUs (AMD EPYC), summing to 2.4 min.", "r²SCAN single point, 2 runs (9 atoms): 3.0 min (1,748 k-points) and 4.6 min (1,881 k-points) on 4 vCPUs (Intel Xeon).", "Together these used 2.7 vCPU-hours.", "These runs were for 3 cuts of its faces together."]}}